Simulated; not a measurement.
{"formula": "Ta2CSe2", "space_group": "P-3m1", "property": "surface energy and work function", "of": {"face": "(0 0 0 1)", "termination": "Se, with Ta at 1.77 Å beneath it as cut"}, "method": {"name": "r²SCAN+rVV10 on a slab", "program": "dft", "known_error": "In our r²SCAN tests, work functions were 0.2 eV too low on average and up to 0.7 (37 faces of 16 crystals), and five elements' mean surface energies within 21% of measurement; compounds' are untested."}, "notes": ["The surface stress is rough: in our test on one face of a metal, it went from 0.8 to 1.9 N/m with the mesh and the thickness.", "Layers, chains or molecules can stay where the learned potential left them, with forces under the limit, so the outer atoms' moves are unsure.", "The cut breaks no bond between nearest neighbours.", "The slab is bare and stoichiometric. A learned potential (PET-OMat) chose its cut and starting positions, from which r²SCAN+rVV10 relaxed it. A reconstruction may have been missed, and no other thickness was tried.", "The values leave out spin–orbit coupling."], "structure": {"cell": {"a": 3.32, "c": 9.048}, "sites": [["Ta", "2d", "1/3", "2/3", 0.1269], ["C", "1a", 0, 0, 0], ["Se", "2d", "1/3", "2/3", 0.6772]], "relaxed_in": "r²SCAN+rVV10", "starting_structure": "a calculated one from the Open Quantum Materials Database", "slab": {"atoms": 10, "thickness_A": 18.1, "surface_cell": {"a": 3.32, "b": 3.32, "gamma": 120.0}}}, "values": {"surface_energy_J_per_m2": 0.21, "cleavage_energy_meV_per_A2": 26.0, "work_function_eV": 5.06, "tensile_surface_stress_averaged_over_directions_N_per_m": 0.0, "outer_atoms_move_out_from_slab_middle_A": {"Se": 0.0}}, "ground_state": {"method": "r²SCAN+rVV10", "program": "dft", "energy_above_hull_meV_per_atom": 0, "magnetic_order": "none"}, "run_times": {"this_property": ["The learned potential PET-OMat, first guess at the structure, which DFT may not use (5 atoms): 11 s on 4 vCPUs (AMD EPYC).", "The learned potential PET-OMat, screening and relaxations of candidate slabs (at most 112 atoms, 13 faces): 2.5 min on 16 vCPUs (Intel Xeon).", "r²SCAN+rVV10 relaxation in a fixed cell (10 atoms, 121 k-points, cell with vacuum, 3 steps): 9 s on 16 vCPUs (Intel Xeon).", "r²SCAN+rVV10 single point, 2 runs: 10 s (10 atoms, 289 k-points, cell with vacuum) and 18 s (5 atoms, 2,312 k-points) on 4 vCPUs.", "Together these used 45 vCPU-minutes."]}}